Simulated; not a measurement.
{"formula": "CaVF7", "space_group": "P2_1/m", "property": "refractive index and optical absorption", "method": {"name": "r²SCAN by independent particles, moved to HSE06's gap, without excitons, local fields, phonons or spin–orbit coupling", "program": "dft", "known_error": "In our tests on 54 crystals with direct gaps over 1.2 eV, it missed the refractive index measured below the gap by 3% on average, while Abbe numbers were about a quarter too high, and absorption near the edge was often only half the measured."}, "notes": ["The onsets share the error of HSE06's gap. We have no test on such crystals, and in our tests on other compounds of early transition metals HSE06 was usually wider than the measured gap, mostly an edge of absorption, by 0.4 to 1.0 eV.", "The remaining notes are on the crystal's structure and ground state.", "The gap of a halide in r²SCAN is typically 25 to 35% too narrow, by our tests."], "caution": "The crystal's structure or ground state is in some doubt; see the notes after the results.", "structure": {"cell": {"a": 4.928, "b": 6.145, "c": 7.594, "beta": 109.79}, "sites": [["Ca", "2e", 0.0644, 0.25, 0.3538], ["V", "2e", 0.5268, 0.25, 0.7898], ["F", "2e", 0.2932, 0.25, 0.9162], ["F", "2e", 0.5579, 0.25, 0.5497], ["F", "2e", 0.7847, 0.25, 0.0336], ["F", "4f", 0.214, 0.0518, 0.6427], ["F", "4f", 0.2824, 0.5004, 0.2018]], "relaxed_in": "r²SCAN", "starting_structure": "a guess, made by putting other elements into a known structure and scaling its cell"}, "values": {"refractive_index_at_long_wavelengths": 1.71, "electronic_permittivity": 2.93, "refractive_index_at_589_nm": 1.75, "refractive_index_at_589_nm_by_polarisation": {"along b": 1.72, "nearly perpendicular to the bc plane": 1.74, "at 9° from c": 1.78}, "birefringence_at_long_wavelengths": 0.056, "birefringence_at_589_nm": 0.062, "abbe_number": 28, "onset_of_direct_absorption_at_1_per_μm_eV": 4.57, "onset_above_band_gap_eV": 0.15, "onset_of_direct_absorption_at_10_per_μm_eV": 4.86, "direct_absorption_at_589_nm_per_μm": 0, "efficiency_of_an_ideal_solar_cell_0.5_μm_thick_by_direct_absorption_percent": 0.0}, "ground_state": {"method": "r²SCAN", "program": "dft", "energy_above_hull_meV_per_atom": 83, "magnetic_order": "none"}, "notes_on_the_results": {"notes": ["Every transition is moved up by 1.58 eV, which makes the least direct gap 4.42 eV, as in HSE06. That is also its band gap.", "The transition across r²SCAN's least direct gap, at Γ, is forbidden or nearly so: its Kane energy 2|p|²/m is under 0.01 eV. No transition at that point up to 3.0 eV higher has a mean Kane energy of 1 eV.", "The polarisations' onsets lie close together: their spread, from where one reaches 1 per μm to where all do, is 0.05 eV.", "Up to 11 eV, the mean ε₂, smoothed by 0.1 eV, has 5 peaks, of which the lowest in energy and the most prominent are 1.6 at 5.4 eV, 3.9 at 6.2 eV, 3.0 at 7.7 eV and 3.9 at 9.2 eV.", "The remaining notes are on the crystal's structure and ground state.", "The crystal's relaxation moved far from the starting structure."]}, "run_times": {"this_property": ["HSE06 single point with band energies (18 atoms, 54 k-points, bands at 8 k-points): 25 s on 16 vCPUs (AMD EPYC).", "r²SCAN single point with independent-particle optics (18 atoms, 72 k-points, 142 bands, k·p interpolation between the k-points): 48 s on 4 vCPUs (AMD EPYC).", "r²SCAN single point with independent-particle optics (18 atoms, 72 k-points, 1 k-point for the optics, 48 empty bands): 23 s on 4 vCPUs (AMD EPYC).", "Together these used 11 vCPU-minutes."]}}